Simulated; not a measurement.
{"formula": "ZnAlAsSe", "space_group": "R3m", "property": "point defect", "of": {"defect": "Ni on Zn's site"}, "method": {"name": "HSE06 supercell at one k-point, with the atoms held where r²SCAN left them after a search in PBEsol, and corrected for its size", "program": "VASP 6.6.1, with our DFT code for the band gap and the permittivities, and pydefect 0.10.1 for the correction", "known_error": "Twelve levels of V to Ni in five semiconductors, none an oxide or halide, lay 0.2 eV too near the valence band on average and up to 0.75."}, "notes": ["Where Ni has a partly filled d or f shell, its levels are less sure, since its structures and spins are r²SCAN's, and a hybrid too can misplace such a shell.", "An electron that might trap itself beside it wasn't sought. Only the nearest neighbours are listed, so longer bonds may be left out.", "The remaining notes are on the crystal's structure and ground state.", "The gap in r²SCAN is typically 20 to 30% too narrow, by our tests."], "caution": "Some of these results are doubtful; see the notes after them.", "values": {"host_band_gap_eV": 2.42, "stable_charges": [0, -1], "transition_levels": [{"charges": "0/-1", "above_valence_band_eV": 1.36, "below_conduction_band_eV": 1.06}]}, "structure": {"cell": {"a": 4.011, "c": 19.629}, "sites": [["Zn", "3a", 0, 0, 0], ["Al", "3a", 0, 0, 0.496], ["As", "3a", 0, 0, 0.1234], ["Se", "3a", 0, 0, 0.6205]], "relaxed_in": "r²SCAN", "starting_structure": "a calculated one, made by putting other elements into a structure from the Materials Project or the Crystallography Open Database and relaxing it with the learned potential PET-OMat"}, "ground_state": {"method": "r²SCAN", "program": "our DFT code", "energy_above_hull_meV_per_atom": 1, "magnetic_order": "none"}, "notes_on_the_results": {"notes": ["Charges from +2 to −2 were calculated, in a supercell of 48 atoms whose images lie 10.6 Å apart. There, at one mean-value k-point, away from Γ, VASP relaxed 21 defect structures with PBEsol, and then, with r²SCAN, the best at each charge that the defect held. A relaxation stops, often at its first step in the second functional, once it is predicted to gain under 4 meV more in the first or 8 meV in the second, and that gain is counted. One that runs out of steps may have up to 50 meV left. The size correction (after Kumagai and Oba) uses a static permittivity of 10.0.", "VASP then ran HSE06 on four of the defect's structures and on the perfect cell, with the atoms held. Those are the states that were stable in r²SCAN or might become so, and the hybrid hasn't tested any other charge. The valence-band top is the perfect cell's highest level, moved by r²SCAN's step from its k-point to the true top, and the gap of 2.4 eV is HSE06's by our DFT code.", "As the Fermi level rises through the gap, the defect's charge goes from 0 to −1. (0/−1) lies 1.36 eV above the valence-band top and 1.06 eV below the conduction-band bottom. No positive state was found to be stable in the gap.", "Counting from the valence-band top, the study from r²SCAN's energies, in the same gap, has (0/−1) at 1.44 eV.", "At a charge of 0, with two unpaired electrons and 87% of the atoms' spin on one Ni, it has 3 Se at 2.40 to 2.43 Å and 1 As at 2.42 Å, where Zn had 1 As at 2.42 Å and 3 Se at 2.49 Å. At a charge of −1, with one unpaired electron and 96% of the atoms' spin on one Ni, it has 1 As at 2.39 Å and 3 Se at 2.41 Å, where Zn had 1 As at 2.42 Å and 3 Se at 2.49 Å.", "In HSE06 some of the charge is in a band at a charge of +1, so that state is left out.", "HSE06 often makes so wide a gap too narrow, by a few tenths of an eV or, in the widest, by over 2 eV, so levels may lie further from one edge or both than is given, and one just inside the true gap may be missed."]}, "run_times": {"this_property": ["Our DFT code, r²SCAN single point (4 atoms, 108 k-points): 3 s on 4 vCPUs (AMD EPYC 9R45).", "Our DFT code, HSE06 single point (4 atoms, 108 k-points): 9 s on 16 vCPUs (AMD EPYC).", "Our DFT code, r²SCAN single point with band energies (4 atoms, 196 k-points, bands at 4 k-points): 8 s on 4 vCPUs (AMD EPYC).", "Our DFT code, r²SCAN DFPT Γ-point phonons, permittivity and Born charges with their ground state (4 atoms, 196 k-points, further k-points of its own for the field's response): 57 s on 4 vCPUs (Intel Xeon 6975P-C).", "pydefect, finite-size charge corrections, 25 runs: 2 to 3 s each on 4 vCPUs (AMD EPYC), summing to 58 s.", "Its runs, timed or not, include those on the perfect crystal, and the semilocal search for the defect's structures."]}}